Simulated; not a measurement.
{"formula": "Tl2BaO2", "space_group": "R-3m", "property": "band gap", "method": {"name": "HSE06, without phonons or spin–orbit coupling, but for the values that name the coupling", "program": "dft", "known_error": "In our tests on 150 semiconductors to which it gave 1 to 4 eV, HSE06 missed the measured gap by 0.3 eV on average, and was up to about 1 eV too narrow in ionic ones."}, "notes": ["HSE06's band edges were sought on its k-mesh, at points where the ground state's bands lie at or near their edges, and where its own levels pointed to a narrower gap. So a place that symmetry doesn't fix is usually taken from those bands, and is only rough.", "The change that spin–orbit coupling makes to the gap is from HSE06 made self-consistent with it.", "In our tests on 16 gaps under 4 eV, HSE06 with the coupling was 0.2 eV narrower than measured on average, and it can be 1 eV narrower in an ionic crystal.", "Coordinates of k are in the reciprocal axes of the conventional cell."], "structure": {"cell": {"a": 3.747, "c": 27.433}, "sites": [["Tl", "6c", 0, 0, 0.2227], ["Ba", "3a", 0, 0, 0], ["O", "6c", 0, 0, 0.3905]], "relaxed_in": "r²SCAN+rVV10", "starting_structure": "a calculated one from the Alexandria database"}, "values": {"band_gap_eV": 2.37, "gap_type": "indirect", "valence_top_at": "near k = (0, 0.28, 1.03)", "conduction_bottom_at": "Γ", "least_direct_gap_eV": 2.58, "least_direct_gap_at": "Γ", "band_gap_with_spin_orbit_eV": 2.27, "least_direct_gap_with_spin_orbit_eV": 2.49}, "ground_state": {"method": "r²SCAN+rVV10", "program": "dft", "energy_above_hull_meV_per_atom": 28, "band_gap_eV": 1.92, "band_gap_with_spin_orbit_eV": 1.82, "magnetic_order": "none"}, "run_times": {"this_property": ["HSE06 single point with band energies (5 atoms, 100 k-points, bands at 5 k-points): 8 s on 16 vCPUs (Intel Xeon).", "HSE06 single point (5 atoms, 49 k-points): 7 s on 16 vCPUs (AMD EPYC).", "HSE06+SOC single point (5 atoms, 49 k-points): 20 s on 16 vCPUs (AMD EPYC).", "Together these used 9.3 vCPU-minutes."]}}